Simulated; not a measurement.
{"formula": "CsTlPuO4", "space_group": "Imma", "property": "band gap", "method": {"name": "HSE06, without phonons or spin–orbit coupling", "program": "dft", "known_error": "We have no test on such magnets, and in our tests on four magnetic dioxides of actinides HSE06 missed the measured gap by 0.3 eV on average."}, "notes": ["Whether the gap is direct is judged in the zone of the magnetic cell, which is twice as large as the crystal's primitive cell and folds its bands.", "Spin–orbit coupling, which is left out, splits a partly filled f shell, and may change this gap markedly.", "The remaining notes are on the crystal's structure and ground state.", "A partly filled 5f shell has several states in r²SCAN, and a calculation can end in one that is up to 0.1 eV per atom above the lowest, with another gap and another ranking of the magnetic orders.", "r²SCAN puts the filled 5f levels of plutonium too high and the empty ones too low, so the real gap may be much wider than r²SCAN's, as it was by 1.5 to 2 eV in our tests of three dioxides.", "r²SCAN can choose the wrong magnetic order, or give one to a crystal that really has none."], "caution": "The crystal's structure or ground state is in some doubt; see the notes after the results.", "structure": {"cell": {"a": 6.917, "b": 7.505, "c": 11.592}, "sites": [["Cs", "4e", 0, 0.25, 0.6212], ["Tl", "4a", 0, 0, 0], ["Pu", "4c", 0.25, 0.25, 0.25], ["O", "8h", 0, 0.0699, 0.2364], ["O", "8i", 0.2344, 0.25, 0.4112]], "relaxed_in": "r²SCAN", "starting_structure": "a calculated one from the Alexandria database"}, "values": {"band_gap_eV": 2.38, "gap_type": "indirect", "least_direct_gap_eV": 2.46, "band_gap_with_spin_orbit_eV": null}, "ground_state": {"method": "r²SCAN", "program": "dft", "energy_above_hull_meV_per_atom": 70, "band_gap_eV": 0.84, "band_gap_with_spin_orbit_eV": 0.79, "magnetic_order": "antiferromagnetic", "kind_of_order_is_decided_in_this_method": false}, "notes_on_the_results": {"notes": ["HSE06 with spin–orbit coupling isn't set up here for magnets. The change that the coupling makes in r²SCAN would leave a gap of 2.33 eV, but what it does to this partly filled shell there needn't hold in HSE06.", "The remaining notes are on the crystal's structure and ground state.", "The ground state's moments on plutonium are the spins alone, without the orbital moments that spin–orbit coupling brings. The real moments on plutonium, and their order, may be quite different, or they may vanish.", "The magnetic order is undecided, since the lowest states are too close to rank with confidence.", "In its magnetic order, a distortion strains the crystal by up to 0.3%, which is averaged out in the structure that is given."]}, "run_times": {"this_property": ["HSE06 single point with band energies (28 atoms, 15 k-points, bands at 8 k-points, spin-polarised): 32 min on 16 vCPUs (Intel Xeon).", "HSE06 single point with band energies (28 atoms, 15 k-points, bands at 8 k-points, spin-polarised): 17 min on 32 vCPUs (Intel Xeon).", "PBEsol+U single point, 2 runs (28 atoms, 9 k-points, spin-polarised): 53 to 63 s each on 4 vCPUs (Intel Xeon).", "PBEsol+U single point (28 atoms, 9 k-points, spin-polarised): 1.9 min on 16 vCPUs (Intel Xeon).", "PBEsol+U search for the lowest filling of the orbitals (28 atoms, 9 k-points, spin-polarised, light settings): 13 min on 4 vCPUs (Intel Xeon).", "Together these used 19 vCPU-hours."]}}